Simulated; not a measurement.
{"series": "the dangling bonds of one stack, in a stack of Al₂O₃ on In-terminated InAs(001)", "what_changes": "its site", "about": "These values are gathered from the members' own records, and the series may have further members that aren't given here. A pair of members is compared in the methods that have both. The methods disagree on it if two put it in opposite orders, each by more than any stated margin, and it's otherwise too close to tell if one is within that margin. Signs are counted likewise. A percentage is null where the mean size is within the margin. Agreement between methods doesn't show that they're right.", "quantities": [{"quantity": "the formation energy of charge +1, in eV, from the site with its H, with atoms exchanged with their elements and the Fermi level at the valence edge of InAs", "methods_and_checks": ["Plane-wave PAW DFT, with waves that fade out about a cutoff of 510 eV and end at 561, the one k-point (¼, ¼, ¼) and 0.01 eV of Gaussian smearing. The meta-GGA r²SCAN and the screened hybrid HSE06 each relaxed all the atoms, at a fixed lattice. Each cell is a periodic stack of 200 to 350 atoms or so, and a charge's images are corrected for in a model of layered dielectrics. Each charge has the lowest form that a search found near that site with the charge kept at the defect. Where a level lies outside the stack's gap, one of its charges is only metastable, and may lie several eV over a form that gives its carrier to the bands. A layer's band edges are calculated apart, in the same functional on a k-mesh, and lined up by the potential at its inner atoms. They are the bulk material's, and lack a thin layer's confinement, though a monolayer's are those of the lone sheet. A crystal's have r²SCAN's shift from spin–orbit coupling, which nothing else has, and a glass's lie in the tails of its bands. Against 10 measured levels of dangling bonds at Si and SiC under SiO₂, HSE06 was 0.58 eV off on average (28% of the gap). That failed our check, as it did no better between like cases than predicting no change. On Si its +1/0 levels were on average 0.31 eV too low (28%), and its 0/−1 levels 0.13 eV too high (12%). On SiC those of a C adatom over a second-layer C, which may not be the measured centre, were 2.01 eV too high (62%). Against 46 measured levels of main-group defects in bulk crystals, placed in the middle of such stacks' channels, HSE06 gave a value for 43, and was 0.13 eV off on average (7% of the gap). That missed our marks, but beat predicting no change between like cases. Against 24 measured levels of transition metals placed likewise, HSE06 was 0.18 eV off on average (13% of the gap). That passed our check. Against 9 measured levels in insulators, which are less surely assigned, HSE06 gave a value for 7, and was 0.54 eV off on average (8% of the insulator's calculated gap), mostly too low. That missed our marks, but beat predicting no change between like cases. Against 36 measured valence offsets at insulators, HSE06 was 0.73 eV off on average (36% of their size), mostly too low. That missed our marks, but beat predicting no change between like cases. HSE06's isotropic hyperfine couplings were a median of 22% from 9 measured ones. That missed our marks, but beat predicting no change between like cases."], "members": [{"member": "a dangling bond on In, backed by two As and one O, 0.5 Å into the InAs from interface 2, the lower cation-terminated (001) face of InAs under Al₂O₃ (at H112)", "note": "In r²SCAN charge +1 lies 0.58 eV lower, by its relaxation alone, once the defect has moved to a site nearby, which isn't counted here. In a cell of twice the area, charge −1 didn't stay at the defect or gave no result, so it may be bound only by the small cell.", "HSE06": -0.88, "HISS": -0.85, "r²SCAN": -0.68}, {"member": "a dangling bond on In, backed by two As and two O, 1.0 Å into the InAs from interface 1, the upper cation-terminated (001) face of InAs under Al₂O₃ (at H100)", "note": "A cell of twice the area moves HSE06's energy of charge +1 by -0.16 eV, so the values aren't converged to better than that. In a cell of twice the area, charge +1 relaxed to other bonds, which is part of its change there.", "HSE06": -1.9, "HISS": -1.96}], "agreement": {"margin": 0.05, "all methods": {"on_each_member's_sign": {"agree": 2, "disagree": 0}, "on_each_pair's_order": {"agree": 1, "disagree": 0}}, "HISS against HSE06": {"on_each_member's_sign": {"agree": 2, "disagree": 0}, "on_each_pair's_order": {"agree": 1, "disagree": 0}, "mean_difference": -0.015, "mean_absolute_difference_as_percent_of_the_mean_size": 3.2, "mean_absolute_difference_in_changes_between_members_as_percent_of_their_mean_size": 8.8}}}]}